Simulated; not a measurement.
{"series": "Core levels of the products of the adsorption of the compounds MMe3 on AlN(0001), with three F for every four top Al atoms", "what_changes": "the central atom M", "about": "These values are gathered from the members' own records, and the series may have further members that aren't given here. A pair of members is compared in the methods that have both. The methods disagree on it if two put it in opposite orders, each by more than any stated margin, and it's otherwise too close to tell if one is within that margin. Signs are counted likewise. A percentage is null where the mean size is within the margin. Agreement between methods doesn't show that they're right.", "quantities": [{"quantity": "shift of the named atom's line from the free molecule's, in eV", "methods_and_checks": ["Plane-wave PAW DFT in VASP 6.6.1, as the difference of total energies with and without a core hole, corrected on a surface for the hole's periodic images. Each functional takes the same structure, which r²SCAN+rVV10 in our DFT code relaxed, mostly from a learned potential's proposal. Each element's binding energies are tied to one measured line, so the functionals' agreement on their size shows little, and it's their changes between members that test them. The runs have a frozen core, and on our test molecules r²SCAN's 2p shifts of Al, Si, P and S were on average 6 to 7% larger than all-electron PySCF's, by up to 0.6 eV, and some metals' were off by as large a share or more. A small shift whose initial- and final-state parts nearly cancel can be off by a larger one. A member with unlike atoms of an element gives the sort that its note names. Unless the quantity names an element, that atom can be of another element from one member to the next, as the one that binds comes first. Outside metals each face has its own zero, its vacuum level, so a change of binding energy between faces includes that of their potentials, and spectra wouldn't show it as it stands. Members can differ in their site and coverage, and their own records have the known errors."], "members": [{"member": "GaMe3", "note": "2p3/2 of Ga in C2H6Ga, bonded to 2 C, and to 2 F of the surface; counted from free GaMe3's Ga bonded to 3 C; its own record has a doubt; its sort is unchecked against measurements", "r²SCAN": 1.26, "HSE06": 1.32, "PBEsol": 1.19}, {"member": "InMe3", "note": "3d5/2 of In in C2H6In, bonded to 2 C, and to 2 F of the surface; counted from free InMe3's In bonded to 3 C; its own record has a doubt; its sort is unchecked against measurements", "r²SCAN": 1.35, "HSE06": 1.4, "PBEsol": 1.28}], "agreement": {"margin": 0.1, "all methods": {"on_each_member's_sign": {"agree": 2, "disagree": 0}, "on_each_pair's_order": {"agree": 0, "disagree": 0, "too_close_to_tell": 1}}, "HSE06 against r²SCAN": {"on_each_member's_sign": {"agree": 2, "disagree": 0}, "on_each_pair's_order": {"agree": 0, "disagree": 0, "too_close_to_tell": 1}, "mean_difference": 0.055, "mean_absolute_difference_as_percent_of_the_mean_size": 4.2, "mean_absolute_difference_in_changes_between_members_as_percent_of_their_mean_size": null}, "PBEsol against r²SCAN": {"on_each_member's_sign": {"agree": 2, "disagree": 0}, "on_each_pair's_order": {"agree": 0, "disagree": 0, "too_close_to_tell": 1}, "mean_difference": -0.07, "mean_absolute_difference_as_percent_of_the_mean_size": 5.4, "mean_absolute_difference_in_changes_between_members_as_percent_of_their_mean_size": null}}}, {"quantity": "C 1s binding energy from the clean face's vacuum level, in eV", "methods_and_checks": ["Plane-wave PAW DFT in VASP 6.6.1, as the difference of total energies with and without a core hole, corrected on a surface for the hole's periodic images. Each functional takes the same structure, which r²SCAN+rVV10 in our DFT code relaxed, mostly from a learned potential's proposal. Each element's binding energies are tied to one measured line, so the functionals' agreement on their size shows little, and it's their changes between members that test them. The runs have a frozen core, and on our test molecules r²SCAN's 2p shifts of Al, Si, P and S were on average 6 to 7% larger than all-electron PySCF's, by up to 0.6 eV, and some metals' were off by as large a share or more. A small shift whose initial- and final-state parts nearly cancel can be off by a larger one. A member with unlike atoms of an element gives the sort that its note names. Unless the quantity names an element, that atom can be of another element from one member to the next, as the one that binds comes first. Outside metals each face has its own zero, its vacuum level, so a change of binding energy between faces includes that of their potentials, and spectra wouldn't show it as it stands. Members can differ in their site and coverage, and their own records have the known errors."], "members": [{"member": "GaMe3", "note": "1s of C in CH3, bonded to 3 H, and to Al of the surface; its own record has a doubt; its sort is unchecked against measurements", "r²SCAN": 288.5, "HSE06": 288.57, "PBEsol": 288.62}, {"member": "InMe3", "note": "1s of C in CH3, bonded to 3 H, and to Al of the surface; its own record has a doubt; its sort is unchecked against measurements", "r²SCAN": 288.58, "HSE06": 288.65, "PBEsol": 288.7}], "agreement": {"margin": 0.1, "all methods": {"on_each_member's_sign": {"agree": 2, "disagree": 0}, "on_each_pair's_order": {"agree": 0, "disagree": 0, "too_close_to_tell": 1}}, "HSE06 against r²SCAN": {"on_each_member's_sign": {"agree": 2, "disagree": 0}, "on_each_pair's_order": {"agree": 0, "disagree": 0, "too_close_to_tell": 1}, "mean_difference": 0.07, "mean_absolute_difference_as_percent_of_the_mean_size": 0.0, "mean_absolute_difference_in_changes_between_members_as_percent_of_their_mean_size": null}, "PBEsol against r²SCAN": {"on_each_member's_sign": {"agree": 2, "disagree": 0}, "on_each_pair's_order": {"agree": 0, "disagree": 0, "too_close_to_tell": 1}, "mean_difference": 0.12, "mean_absolute_difference_as_percent_of_the_mean_size": 0.0, "mean_absolute_difference_in_changes_between_members_as_percent_of_their_mean_size": null}}}, {"quantity": "shift from the substrate's own line, of a surface atom that the species has changed, in eV", "methods_and_checks": ["Plane-wave PAW DFT in VASP 6.6.1, as the difference of total energies with and without a core hole, corrected on a surface for the hole's periodic images. Each functional takes the same structure, which r²SCAN+rVV10 in our DFT code relaxed, mostly from a learned potential's proposal. Each element's binding energies are tied to one measured line, so the functionals' agreement on their size shows little, and it's their changes between members that test them. The runs have a frozen core, and on our test molecules r²SCAN's 2p shifts of Al, Si, P and S were on average 6 to 7% larger than all-electron PySCF's, by up to 0.6 eV, and some metals' were off by as large a share or more. A small shift whose initial- and final-state parts nearly cancel can be off by a larger one. A member with unlike atoms of an element gives the sort that its note names. Unless the quantity names an element, that atom can be of another element from one member to the next, as the one that binds comes first. Outside metals each face has its own zero, its vacuum level, so a change of binding energy between faces includes that of their potentials, and spectra wouldn't show it as it stands. Members can differ in their site and coverage, and their own records have the known errors."], "members": [{"member": "GaMe3", "note": "2p3/2 of surface Al bonded to 3 N, and to C of the species; the mean of 1 at -0.92 and 1 at 0.47 in r²SCAN; its own record has a doubt; its sort is unchecked against measurements. Its polar slab has a field that, by a PBEsol test of one ending, lowers the top's lines against the substrate's own by roughly 0.55 eV, which can be most of a shift.", "r²SCAN": -0.23, "HSE06": -0.22, "PBEsol": -0.22}, {"member": "InMe3", "note": "2p3/2 of surface Al bonded to 3 N, and to C of the species; the mean of 1 at -0.90 and 1 at 0.36 in r²SCAN; its own record has a doubt; its sort is unchecked against measurements. Its polar slab has a field that, by a PBEsol test of one ending, lowers the top's lines against the substrate's own by roughly 0.55 eV, which can be most of a shift.", "r²SCAN": -0.27, "HSE06": -0.26, "PBEsol": -0.25}], "agreement": {"margin": 0.1, "all methods": {"on_each_member's_sign": {"agree": 2, "disagree": 0}, "on_each_pair's_order": {"agree": 0, "disagree": 0, "too_close_to_tell": 1}}, "HSE06 against r²SCAN": {"on_each_member's_sign": {"agree": 2, "disagree": 0}, "on_each_pair's_order": {"agree": 0, "disagree": 0, "too_close_to_tell": 1}, "mean_difference": 0.01, "mean_absolute_difference_as_percent_of_the_mean_size": 4.0, "mean_absolute_difference_in_changes_between_members_as_percent_of_their_mean_size": null}, "PBEsol against r²SCAN": {"on_each_member's_sign": {"agree": 2, "disagree": 0}, "on_each_pair's_order": {"agree": 0, "disagree": 0, "too_close_to_tell": 1}, "mean_difference": 0.015, "mean_absolute_difference_as_percent_of_the_mean_size": 6.0, "mean_absolute_difference_in_changes_between_members_as_percent_of_their_mean_size": null}}}]}